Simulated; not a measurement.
{"formula": "Cs2NiCrS4", "space_group": "Fddd", "property": "magnetic ordering temperature, exchange couplings and magnons", "method": {"name": "r²SCAN linear response, with a classical Monte Carlo", "program": "The DFT code and UppASD 6.0.2", "known_error": "On insulators it came within a fifth of the measured ordering temperature for 10 of 16 in our first test, but within a quarter for only 3 of 11 in a second, where it gave 0.5 to 5 times the measured one."}, "notes": ["The spins are turned slightly, with all the electrons free to relax, and the energy is mapped on E = −Σ J e·e over pairs of unit vectors, so a positive J favours parallel spins.", "The response is on a k-mesh of 120 points, with 172 empty bands and a smearing of 0.05 eV.", "The Curie–Weiss temperature is much rougher than an ordering temperature, and can have the wrong sign where couplings compete.", "A coupling's neighbours are the number of such pairs that an atom of its first site has, on average.", "For Cr, Mn, Fe and Ni, r²SCAN's couplings are about 1.1 to 1.7 times too strong (judging by Alaei et al., arXiv:2504.15764). Classical spins order too low, which partly hides that in the temperature.", "The remaining notes are on the crystal's structure and ground state.", "r²SCAN's large moments can open a gap in a chalcogenide or pnictide of Fe, Co or Ni that is really a metal, as FeSe is, though a real gap may also be over twice as wide.", "r²SCAN+rVV10 can choose the wrong magnetic order, or give one to a crystal that really has none."], "caution": "Some of these results are doubtful; see the notes after them.", "values": {"curie_temperature_K": null, "mean_field_temperature_K": 243, "curie_weiss_temperature_K": -482, "model_keeps_the_order": true, "magnon_bandwidth_meV": 260, "mean_spins_within_spheres_μB": {"Ni": 0.31, "Cr": 0.4}, "chief_couplings": [{"pair": "Ni–Cr", "distance_Å": 2.61, "neighbours": 2, "spins": "opposed", "J_meV": -42.1}, {"pair": "Ni–Cr", "distance_Å": 7.83, "neighbours": 2, "spins": "opposed", "J_meV": -4.7}, {"pair": "Ni–Cr", "distance_Å": 9.51, "neighbours": 4, "spins": "opposed", "J_meV": -0.07}, {"pair": "Ni–Ni", "distance_Å": 5.22, "neighbours": 2, "spins": "parallel", "J_meV": -13.3}, {"pair": "Cr–Cr", "distance_Å": 5.22, "neighbours": 2, "spins": "parallel", "J_meV": -15.8}, {"pair": "Cr–Cr", "distance_Å": 7.46, "neighbours": 4, "spins": "parallel", "J_meV": -0.21}]}, "structure": {"origin_choice": 2, "cell": {"a": 5.221, "b": 13.986, "c": 23.861}, "sites": [["Cs", "16g", 0.125, 0.125, 0.4469], ["Ni", "8a", 0.125, 0.125, 0.125], ["Cr", "8b", 0.125, 0.125, 0.625], ["S", "32h", 0.1139, 0.2876, 0.9258]], "relaxed_in": "r²SCAN+rVV10", "starting_structure": "a calculated one from the Alexandria database"}, "ground_state": {"method": "r²SCAN+rVV10", "program": "dft", "energy_above_hull_meV_per_atom": 40, "magnetic_order": "ferrimagnetic"}, "notes_on_the_results": {"notes": ["In this calculation it is an insulator, with a gap of 0.24 eV. That is judged on a k-mesh, between whose points so narrow a gap may close.", "All of one atom's couplings add up to: Ni +65.8, Cr +59.6 meV. In such a sum each counts as positive where it favours this order. The model fades them out between 7 and 14 Å, and each sum is of the faded ones, though the chief couplings are given whole. In the model, parallel spins lie 95 meV per spin above this order, with the structure held.", "In the model this order is stable against every small turn, so no spiral, canting or other order lies lower.", "In a classical Monte Carlo (UppASD) it orders at 8.8 K, against 243 K in mean field. Its couplings of over a twentieth of the strongest join the spins only into chains. The Monte Carlo's figure then rests on what little holds the order together, and on the shape of the sample that was simulated, so it isn't given as a value. Whether and where the real crystal orders would also depend on quantum fluctuations and on the anisotropy, which is left out. In a ferrimagnet the Curie–Weiss temperature describes only the susceptibility far above the transition, and says little about the transition itself.", "The magnons are from linear spin-wave theory without anisotropy, and no stiffness is given for the long waves, since it would rest on the net moment, and these spins don't add up to the crystal's. The highest magnons lie above this calculation's gap of about 0.24 eV, though the theory assumes that they lie far below the electrons' own excitations. So their bandwidth may be far too high.", "With the same couplings, quantum spins that all had one S would have mean-field and Curie–Weiss temperatures (S + 1)/S times as large as these classical ones. But the model's moments differ in size, and if the real spins do too, no such factor holds."]}, "run_times": {"this_property": ["r²SCAN single point (16 atoms, 40 k-points, spin-polarised, light settings): 33 s on 4 vCPUs (Intel Xeon).", "r²SCAN single point with exchange couplings (16 atoms, 120 k-points, spin-polarised): 13 min on 16 vCPUs (Intel Xeon).", "UppASD, classical Heisenberg Monte Carlo temperature scan with the model's ground state and spin waves (4 spins and 216 couplings per cell, supercells of some thousands of spins): 18 s on 16 vCPUs (AMD EPYC).", "Together these used 3.7 vCPU-hours."]}}